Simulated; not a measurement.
{"formula": "AuSb2Xe2F12", "space_group": "P-1", "property": "Mössbauer parameters", "of": {"nucleus": "121Sb"}, "method": {"name": "r²SCAN+rVV10", "program": "dft", "known_error": "In our tests its isomer shifts missed 16 measured ones by 0.5 mm/s on average, and its quadrupole couplings missed 83 measured ones of various elements, three of them Sb's, by 10% in the median."}, "notes": ["The parameters are for atoms at rest. Velocities are for the γ ray of 37.13 keV. The coupling is eQVzz, for the ground level's tabulated quadrupole moment Q of −543 mb (Stone, IAEA, INDC(NDS)-0833, 2021).", "The hyperfine field rests on the calculated magnetic order, leaves out its orbital and dipolar parts, and isn't given as a value. At Sb in Pd₂MnSb it was 15% too large (Phys. Rev. C 13, OSTI 7362589).", "The isomer shift is against InSb, from the density at the nucleus by a straight line that is fitted to the measured shifts of 16 sites. In our tests that line put InSb itself at +0.47 mm/s, and not at zero. How well it ranks similar crystals hasn't been tested.", "Spin–orbit coupling is left out, which can move the gradients at and beside Au, Sb and Xe. In our tests it moved some heavy elements' by next to nothing, and Bi's in Bi₂Se₃ by over half.", "The gradients are those of the magnetic state, whose order, uneven filling of the orbitals or slight distortion can give a site a gradient or an asymmetry that the structure's symmetry forbids.", "The remaining notes are on the crystal's structure and ground state.", "Without a U, the gap in r²SCAN+rVV10 of a compound with moments on an open d shell can be several times too narrow.", "r²SCAN+rVV10 can choose the wrong magnetic order, or give one to a crystal that really has none."], "caution": "The crystal's structure or ground state is in some doubt; see the notes after the results.", "structure": {"cell": {"a": 5.111, "b": 7.622, "c": 7.81, "alpha": 93.03, "beta": 89.8, "gamma": 100.1}, "sites": [["Au", "1a", 0, 0, 0], ["Sb", "2i", 0.4495, 0.6965, 0.7503], ["Xe", "2i", 0.0561, 0.7994, 0.2724], ["F", "2i", 0.1405, 0.6531, 0.8851], ["F", "2i", 0.2215, 0.2347, 0.3573], ["F", "2i", 0.277, 0.5844, 0.5517], ["F", "2i", 0.3776, 0.1726, 0.0385], ["F", "2i", 0.3584, 0.9189, 0.7014], ["F", "2i", 0.4493, 0.5132, 0.1804]], "relaxed_in": "r²SCAN+rVV10", "starting_structure": "a calculated one from the Materials Project"}, "values": {"sites": {"Sb": {"isomer_shift_mm_per_s": 9.68, "quadrupole_coupling_mm_per_s": -3.98, "Vzz_1e21_V_per_m2": 9.08, "asymmetry": 0.1, "Vzz_axis": "towards a neighbouring F", "contact_hyperfine_field_T": null}}}, "ground_state": {"method": "r²SCAN+rVV10", "program": "dft", "energy_above_hull_meV_per_atom": 0, "magnetic_order": "antiferromagnetic"}, "notes_on_the_results": {"notes": ["At Sb the calculation gives a contact hyperfine field of size 1.5 T.", "By Löwdin's projections, Sb's valence shell holds 0.88 s and 1.47 p electrons, of which the p orbital along the axis of Vzz holds 0.49 electrons, and the two across it 0.49 each on average. These counts move charge from anions to cations, so they compare only between sites with like neighbours, and to about 0.03 electron. In our tests an imbalance of under 0.2 electron followed the gradient poorly. In a few test crystals an s electron was worth about −19 mm/s of shift, and a p electron +1.", "The remaining notes are on the crystal's structure and ground state.", "The crystal's relaxation moved far from the starting structure."]}, "run_times": {"this_property": ["r²SCAN+rVV10 single point with electric field gradients (34 atoms, 80 k-points, spin-polarised): 2.3 min on 16 vCPUs (Intel Xeon).", "r²SCAN+rVV10 single point (34 atoms, 80 k-points, spin-polarised): 4.1 min on 16 vCPUs (Intel Xeon).", "Together these used 1.7 vCPU-hours."]}}